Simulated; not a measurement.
{"formula": "Nd3O3(PO4)", "space_group": "C2/m", "property": "orbital make-up of the electronic states", "method": {"name": "r²SCAN, with Löwdin's projections of the states", "program": "our DFT code", "known_error": "In our tests on 61 crystals, our DFT code and VASP agreed within 0.05 eV on a centre and 1 point on a share nine times in ten, but another choice of orbitals often changes a share by 10 to 60% of itself, and typically moves a centre by 0.1 eV, or by 0.3 for an early metal's d and 0.7 for a metal's p."}, "notes": ["Our DFT code projects the states on free atoms' orbitals, made orthogonal by Löwdin's method, and our own script averages over energy, so counts and shares are approximate.", "A shell's centre is the mean energy of the middle 80% of its filled states, over all its element's atoms, and its marks are the means around their 10% and 90% points. Its count includes its share of the bonds, so a formally empty shell has one too.", "What a shell has below the lowest energy that is counted, as in the 2s bands of N, O and F, is left out, so its count can be short.", "Energies are from the valence-band top, and states are counted down to −12 eV. A shell may have gaps between its marks, so its centre is a mean and needn't be a level. Weight in a distant band can pull a mark far out, and the centre too.", "The shares of the highest filled and the lowest empty state are means over any states that are degenerate with them. Those within 0.3 eV can differ, since a flatter band nearby can outweigh that state.", "The d shell of Nd is wide enough to take in part of the neighbours' states, so its weight in the filled states can be too high.", "The remaining notes are on the crystal's structure and ground state.", "Nd is calculated as trivalent, with its 4f electrons held in the core, so their moment and levels are left out. Its PAW file is pslibrary's, regenerated with an added f projector that was set by agreement with VASP.", "The gap in r²SCAN is usually too narrow, but the 4f levels that are left out, above all Pr's and Tb's, can really lie inside a wide gap, and make the real one narrower still."], "caution": "Some of these results are doubtful; see the notes after them.", "structure": {"cell": {"a": 13.047, "b": 13.253, "c": 12.348, "beta": 108.51}, "sites": [["Nd", "4g", 0, 0.1902, 0], ["Nd", "8j", 0.0064, 0.1729, 0.3118], ["Nd", "8j", 0.151, 0.3273, 0.5539], ["Nd", "8j", 0.178, 0.3457, 0.2282], ["Nd", "8j", 0.1809, 0.3431, 0.8877], ["P", "4i", 0.1632, 0, 0.8885], ["P", "4i", 0.1674, 0, 0.2655], ["P", "4i", 0.4958, 0, 0.6802], ["O", "4h", 0, 0.2134, 0.5], ["O", "4i", 0.0731, 0, 0.3186], ["O", "4i", 0.2016, 0, 0.7813], ["O", "4i", 0.2642, 0, 0.9959], ["O", "4i", 0.2736, 0, 0.3694], ["O", "4i", 0.3878, 0, 0.7092], ["O", "4i", 0.408, 0, 0.2086], ["O", "8j", 0.0016, 0.2859, 0.1635], ["O", "8j", 0.0025, 0.4041, 0.3885], ["O", "8j", 0.0965, 0.0954, 0.8878], ["O", "8j", 0.1592, 0.0964, 0.1936], ["O", "8j", 0.1618, 0.2441, 0.7222], ["O", "8j", 0.1691, 0.2735, 0.0555], ["O", "8j", 0.1739, 0.2528, 0.3884]], "relaxed_in": "r²SCAN", "starting_structure": "a calculated one from the Materials Project"}, "values": {"filled_shells": {"Nd 5d": {"electrons_per_atom": 1.2, "centre_eV": -1.94, "lower_mark_eV": -4.3, "upper_mark_eV": -0.7}, "P 3p": {"electrons_per_atom": 1.0, "centre_eV": -5.17, "lower_mark_eV": -5.5, "upper_mark_eV": -3.7}, "O 2p": {"electrons_per_atom": 4.9, "centre_eV": -1.96, "lower_mark_eV": -5.0, "upper_mark_eV": -0.4}}, "shares_within_0.3_eV_of_the_valence_band_top_percent": {"O 2p": 93, "Nd 5d": 3, "the rest": 4}, "shares_within_0.3_eV_of_the_conduction_band_bottom_percent": {"Nd 5d": 36, "O 2p": 7, "the rest": 57}, "shares_of_the_highest_filled_state_percent": {"O 2p": 94, "Nd 5d": 3, "the rest": 3}, "shares_of_the_lowest_empty_state_percent": {"Nd 5d": 32, "O 2p": 4, "the rest": 64}}, "ground_state": {"method": "r²SCAN", "program": "our DFT code", "energy_above_hull_meV_per_atom": 0, "magnetic_order_without_4f_moments": "none"}, "notes_on_the_results": {"notes": ["The rest of the states lies in shells that aren't named, such as most elements' outer s, or in no orbital, as between the atoms. At the conduction-band bottom it is so large that the named shells are a poor description. Most metals' empty p shells aren't projected on, so their neighbours' counts and shares take in part of that weight.", "The remaining notes are on the crystal's structure and ground state.", "The crystal's relaxation began in space group Cm with 66 atoms in the primitive cell, and ended within 0.03 Å of the higher symmetry of space group C2/m."]}, "run_times": {"this_property": ["Our DFT code, r²SCAN single point with density of states (66 atoms, 3×3×3 k-mesh, 180-point k-mesh for the density of states): 11 min on 16 vCPUs (Intel Xeon)."]}}